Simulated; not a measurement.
{"formula": "Sn7GeO16", "space_group": "Immm", "property": "point defect", "of": {"defect": "interstitial Sn"}, "method": {"name": "HSE06 supercell at one k-point, with the atoms held where r²SCAN left them after a search in PBEsol, and corrected for its size", "program": "VASP 6.6.1, with our DFT code for the band gap and the permittivities, and pydefect 0.10.1 for the correction", "known_error": "This sort of defect wasn't checked systematically, but donors' levels deeper than 0.1 eV were 0.3 eV from measured ones on average, and anion vacancies' 0.5 eV."}, "notes": ["Charges from +4 to 0 were calculated, in a supercell of 120 atoms whose images lie 12.3 Å apart. There, at one mean-value k-point, away from Γ, VASP relaxed 17 defect structures with PBEsol, and then, with r²SCAN, the best at each charge that the defect held. A relaxation stops, often at its first step in the second functional, once it is predicted to gain under 4 meV more in the first or 8 meV in the second, and that gain is counted. One that runs out of steps may have up to 50 meV left. The size correction (after Kumagai and Oba) uses a static permittivity of 9.9 to 13.1 by axis.", "Only its likeliest places were calculated, so a lower one may have been missed. Only the nearest neighbours are listed, so longer bonds may be left out.", "The remaining notes are on the crystal's structure and ground state.", "The gap of an oxide of Zn, Cd, In or tetravalent Sn in r²SCAN is often half the real one."], "caution": "Some of these results are doubtful; see the notes after them.", "values": {"host_band_gap_eV": 2.84, "stable_charges": null, "transition_levels": [{"charges": "+4/+3", "above_valence_band_eV": null, "below_conduction_band_eV": null}, {"charges": "+3/+2", "above_valence_band_eV": null, "below_conduction_band_eV": null}, {"charges": "+2/+1", "above_valence_band_eV": null, "below_conduction_band_eV": null}, {"charges": "+1/0", "above_valence_band_eV": null, "below_conduction_band_eV": null}]}, "structure": {"cell": {"a": 6.671, "b": 6.682, "c": 12.634}, "sites": [["Sn", "2a", 0, 0, 0], ["Sn", "4i", 0, 0, 0.2544], ["Sn", "4j", 0.5, 0, 0.1233], ["Sn", "4j", 0.5, 0, 0.3765], ["Ge", "2c", 0.5, 0.5, 0], ["O", "4e", 0.3035, 0, 0], ["O", "4f", 0.2051, 0.5, 0], ["O", "8l", 0, 0.1872, 0.3849], ["O", "8l", 0, 0.1944, 0.1268], ["O", "8m", 0.3064, 0, 0.2491]], "relaxed_in": "r²SCAN", "starting_structure": "an ordered model of a disordered alloy, made by putting other elements into a structure from the Materials Project or the Crystallography Open Database and relaxing it with the learned potential PET-OMat"}, "ground_state": {"method": "r²SCAN", "program": "our DFT code", "energy_above_hull_meV_per_atom": 20, "magnetic_order": "none"}, "notes_on_the_results": {"notes": ["VASP then ran HSE06 on two of the defect's structures and on the perfect cell, with the atoms held. Those are the states that were stable in r²SCAN or might become so, and the hybrid hasn't tested any other charge. The valence-band top is the perfect cell's highest level, moved by r²SCAN's step from its k-point to the true top, and the gap of 2.8 eV is HSE06's by our DFT code. These values leave out spin–orbit coupling, which hardly changes the ground state's gap.", "As the Fermi level rises through the gap, the defect's charge seems to go from +4 to +3, then +2, then +1, then 0. (+4/+3) isn't settled: at a charge of +3, no state was found that holds its electron, but with a calculated band mass of 0.23 free-electron masses that would be bound too tightly for a hydrogen-like model. (+3/+2) isn't settled: at a charge of +3, no state was found that holds its electron, but with a calculated band mass of 0.23 free-electron masses that would be bound too tightly for a hydrogen-like model. (+2/+1) isn't settled: at a charge of +2, a further electron may well be held like the one before it, but this method can't show by how much. (+1/0) isn't settled: at a charge of +1, a further electron may well be held like the one before it, but this method can't show by how much. It isn't known whether the defect can turn negative.", "Counting from the valence-band top, the study from r²SCAN's energies, in the same gap, has (+4/+3) not settled; (+3/+2) not settled; (+2/+1) not settled; (+1/0) not settled. Not all of that study's levels are settled.", "At a charge of +4, it has 5 O at 1.93 to 2.33 Å, and one Sn atom has moved 1.9 Å away from it.", "In HSE06 some of the charge is in a band at a charge of +3, so that state is left out.", "These further numbers aren't settled. A state at a charge of +3 isn't counted, since some of the charge is in a band. If it is counted, then by HSE06's own states, at +4 and +3, (+4/+3) lies 0.24 eV below the conduction-band bottom. The energy of so spread an electron depends on the cell. At its one k-point, the perfect crystal's lowest empty level lies 0.72 eV above the conduction-band bottom, and the electron gains up to 0.09 eV by exchange with itself.", "HSE06 often makes so wide a gap too narrow, by a few tenths of an eV or, in the widest, by over 2 eV, so levels may lie further from one edge or both than is given, and one just inside the true gap may be missed."]}, "run_times": {"this_property": ["Our DFT code, r²SCAN single point (24 atoms, 32 k-points): 11 s on 4 vCPUs (AMD EPYC).", "Our DFT code, HSE06 single point (24 atoms, 32 k-points): 51 s on 16 vCPUs (AMD EPYC).", "Our DFT code, r²SCAN single point with band energies (24 atoms, 75 k-points, bands at 4 k-points): 14 s on 4 vCPUs (AMD EPYC).", "Our DFT code, r²SCAN DFPT Γ-point phonons, permittivity and Born charges with their ground state (24 atoms, 72 k-points, further k-points of its own for the field's response): 2.2 min on 16 vCPUs (AMD EPYC).", "pydefect, finite-size charge corrections, 16 runs: 2 to 4 s each on 4 vCPUs (AMD EPYC), summing to 49 s.", "Its runs, timed or not, include those on the perfect crystal, and the semilocal search for the defect's structures."]}}